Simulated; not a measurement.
{"material": "amorphous Ta₃₈Si₃₀Zr₂₂Y₁₀ oxide", "nominal_atomic_percent": {"O": 68.15, "Si": 9.55, "Ta": 12.1, "Y": 3.18, "Zr": 7.01}, "how_its_cells_were_made": "The learned potential PET-MAD-S 1.6 cooled 6 melts of about 100 atoms (starting temperature 4200 to 4400 K) at 92 to 98 K/ps, with its pressure corrected to DFT's, to 45% of their starting temperature, and then to 300 K in a few ps. VASP, in r²SCAN+rVV10 without spin, then relaxed each glass's atoms and volume at 0 K. Springs kept the hot anions from pairing. So fast a quench leaves more disorder than a real glass has, and the composition may really crystallise or unmix.", "cell": "Number 3 of 6. One cell's values scatter about the glass's.", "atoms_in_the_cell": {"O": 66, "Si": 10, "Ta": 11, "Y": 3, "Zr": 7}, "structure": {"method": "A learned potential's quench, last relaxed in r²SCAN+rVV10 by our DFT code.", "cubic_cell_side_angstrom": 10.856, "positions_angstrom": {"O": [[7.11, 0.56, 0.67], [5.17, 8.18, 9.42], [7.38, 3.91, 5.35], [8.96, 7.64, 5.68], [2.78, 7.12, 9.14], [3.01, 1.36, 5.78], [7.86, 9.36, 3.47], [6.76, 2.22, 9.67], [2.42, 0.61, 1.59], [7.29, 3.27, 1.97], [0.59, 1.02, 3.52], [0.27, 9.98, 1.66], [2.06, 6.64, 4.92], [0.72, 7.54, 7.13], [4.88, 9.86, 0.88], [5.77, 7.83, 2.44], [7.02, 6.54, 4.43], [1.2, 1.83, 7.19], [7.93, 5.58, 7.36], [6.34, 8.02, 7.1], [4.57, 1.61, 10.77], [5.21, 9.48, 4.92], [5.32, 5.23, 2.76], [4.45, 2.66, 2.98], [4.46, 5.1, 9.29], [1.94, 3.57, 0.28], [0.17, 1.69, 0.91], [9.19, 9.45, 8.34], [2.68, 4.6, 2.54], [0.15, 4.94, 1.65], [3.06, 10.56, 4.13], [3.59, 5.79, 6.98], [4.51, 6.99, 4.59], [8.81, 0.95, 9.3], [7.45, 10.35, 6.22], [9.92, 3.94, 7.15], [1.82, 4.78, 8.68], [0.02, 2.98, 9.41], [4.64, 0.14, 6.9], [3.52, 8.58, 7.14], [3.76, 10.49, 9.04], [10.75, 7.23, 2.96], [1.67, 10.29, 7.41], [2.78, 8.2, 2.51], [5.79, 0.44, 3.07], [6.05, 3.62, 7.73], [7.91, 1.99, 7.08], [10.15, 0.28, 6.2], [0.48, 8.66, 9.73], [1.97, 1.18, 9.84], [1.62, 4.36, 6.01], [8.5, 7.03, 9.37], [8.14, 9.11, 0.39], [10.08, 5.46, 4.97], [10.25, 7.23, 0.58], [3.88, 4.45, 4.8], [2.19, 6.33, 0.7], [6.07, 6.4, 0.28], [7.74, 4.64, 10.19], [3.66, 2.57, 8.43], [6.6, 10.51, 8.88], [2.58, 9.12, 0.02], [5.36, 3.83, 0.46], [5.71, 1.98, 5.49], [1.11, 9.13, 4.88], [8.48, 5.82, 1.99]], "Si": [[2.83, 5.37, 5.61], [6.69, 2.87, 6.39], [4.06, 4.18, 3.24], [3.13, 5.68, 8.53], [10.03, 6.23, 1.87], [1.74, 4.87, 1.24], [1.03, 2.34, 10.54], [7.29, 0.68, 9.9], [0.81, 0.62, 1.97], [5.65, 6.65, 3.55]], "Ta": [[8.75, 0.15, 7.36], [2.96, 0.91, 7.72], [3.44, 0.0, 0.11], [4.7, 0.47, 4.81], [1.74, 8.51, 8.23], [0.8, 3.62, 7.53], [5.16, 9.26, 7.9], [7.02, 4.94, 1.0], [5.08, 3.19, 9.48], [8.33, 5.55, 5.6], [9.35, 8.44, 9.99]], "Y": [[6.51, 6.42, 8.83], [4.22, 7.61, 0.57], [8.7, 3.26, 8.83]], "Zr": [[5.84, 2.02, 1.66], [1.17, 0.31, 5.26], [3.16, 8.5, 4.41], [7.26, 8.68, 5.21], [6.79, 9.65, 1.88], [0.05, 7.34, 5.06], [1.15, 8.27, 1.19]]}}, "density": {"method": "The volume that VASP's r²SCAN+rVV10 gave after the learned potential's quench.", "known_error": "It was 4% from the measured density (root mean square) in 45 oxide glasses and dense films.", "g_per_cm3": 5.49}, "thermal_conductivity": {"method": "Calculated by the harmonic theory of Allen and Feldman, in r²SCAN+rVV10 without spin, by our plane-wave PAW DFT code. That relaxed the cell's atoms again at its volume, to 0.003 eV/Å, and found its force constants by perturbation theory, at 500 eV and Γ. They were interpolated to 4×4×4 wavevectors, with the long-ranged forces of the Born charges. A mode's diffusivity sums its couplings to the others by the heat flux, and we gave that sum's delta function a Gaussian's standard deviation of 1.3 meV, which is four spacings of the lower half of the modes. The modes have Bose–Einstein statistics, and the structure is frozen at every temperature. Anharmonicity, the long free paths of sound waves, any electrons' heat and a film's interfaces are left out.", "known_error": "It usually reads low, and it failed its check on films. For about 55 bulk oxide glasses at room temperature, it gave a median 0.8 of the measured value, and 0.65 to 1.1 for eight in ten. About a quarter of those were measured as diffusivities, which we multiplied by our own heat capacities. For 19 oxide and nitride films the median was 0.8 too, but that range was 0.5 to 1.6, and it predicted the changes between one laboratory's films no better than assuming none. In–Zn and In–Ga–Zn oxides read 0.45 to 0.75, and no oxide of Hf or Zr could be checked. Other temperatures are nearly unchecked, and the cold values can be much lower still, as Si₃N₄'s was at 100 K.", "at_300_k_w_per_m_k": 0.71, "along_x_y_and_z_at_300_k_w_per_m_k": [0.677, 0.735, 0.716], "by_temperature_w_per_m_k": {"100 K": 0.357, "150 K": 0.489, "200 K": 0.585, "250 K": 0.656, "300 K": 0.71, "400 K": 0.782, "500 K": 0.826, "600 K": 0.854}}, "dielectric_response": {"method": "Perturbation theory in r²SCAN+rVV10 by our DFT code, on a shifted 2×2×2 mesh, with the ions' part from the harmonic modes at Γ. One soft mode can dominate that part in a cell.", "known_error": "These weren't themselves checked against measurements. In 356 oxide cells both constants were a median 2% above those of a method in VASP, whose static constant erred by about 25% against measured oxides. That one was 1.6 to 1.8 times too high for five of nine films with much La or Zr, and only 0.4 to 0.6 of the four highest measured constants, those of Nb₂O₅, SrTa₂O₆, LaLuO₃ and a bismuth borate.", "electronic_dielectric_constant": 3.67, "static_dielectric_constant": 13.7, "mean_born_charges_e": {"O": -2.21, "Si": 3.67, "Ta": 5.54, "Y": 3.99, "Zr": 5.13}}, "run_times": ["r²SCAN+rVV10 relaxation, perturbation theory with a field and Allen–Feldman sums in our DFT code (97 atoms): 385 s on 16 vCPUs (AMD EPYC)."]}